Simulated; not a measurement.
{"formula": "Ba2ScAlO5", "space_group": "Cm", "property": "spin–orbit splittings at the band edges", "method": {"name": "r²SCAN with spin–orbit coupling", "program": "dft", "known_error": "In our tests on 11 semiconductors with no atom heavier than tellurium, r²SCAN's split-off energies were typically 5% under the measured ones (in Carrier and Wei, arXiv:cond-mat/0403409), while its gaps are usually too narrow, and its spin splittings have had only one test against measurement (Sakano et al., arXiv:1205.3005)."}, "notes": ["The bands, and so the gap, were made self-consistent with spin–orbit coupling, with no atom moved.", "The remaining notes are on the crystal's structure and ground state.", "The gap in r²SCAN is typically 20 to 30% too narrow, by our tests."], "structure": {"cell": {"a": 10.069, "b": 5.774, "c": 14.472, "beta": 90.61}, "sites": [["Ba", "2a", 0, 0, 0], ["Ba", "2a", 0.0024, 0, 0.2993], ["Ba", "2a", 0.3193, 0, 0.1497], ["Ba", "2a", 0.3504, 0, 0.658], ["Ba", "2a", 0.667, 0, 0.8343], ["Ba", "2a", 0.6768, 0, 0.4601], ["Sc", "2a", 0.008, 0, 0.5373], ["Sc", "2a", 0.3309, 0, 0.9075], ["Sc", "2a", 0.3377, 0, 0.3909], ["Al", "2a", 0.6447, 0, 0.0516], ["Al", "2a", 0.647, 0, 0.2439], ["Al", "2a", 0.9906, 0, 0.7732], ["O", "2a", 0.1653, 0, 0.7881], ["O", "2a", 0.1976, 0, 0.5095], ["O", "2a", 0.489, 0, 0.9925], ["O", "2a", 0.4933, 0, 0.3026], ["O", "2a", 0.9226, 0, 0.6606], ["O", "4b", 0.1182, 0.2871, 0.1475], ["O", "4b", 0.2372, 0.2665, 0.9845], ["O", "4b", 0.242, 0.2673, 0.311], ["O", "4b", 0.4252, 0.2499, 0.8236], ["O", "4b", 0.4386, 0.2415, 0.4714]], "relaxed_in": "r²SCAN", "starting_structure": "a calculated one from the Alexandria database"}, "values": {"r²SCAN_gap_without_the_coupling_eV": 2.36, "r²SCAN_gap_with_the_coupling_eV": 2.37, "valence_top_at": "Γ", "conduction_bottom_at": "Γ", "valence_spin_splitting_meV": 0, "valence_spin_splitting_coefficient_α_eV_Å": "under 0.05", "conduction_spin_splitting_meV": 0, "conduction_spin_splitting_coefficient_α_eV_Å": "under 0.05"}, "ground_state": {"method": "r²SCAN", "program": "dft", "energy_above_hull_meV_per_atom": 71, "magnetic_order": "none"}, "notes_on_the_results": {"notes": ["Without the coupling, neither edge is a threefold level that lies clear of the other bands, so no split-off energy is given.", "Spins at the valence edge: the band's two branches lie within 1 meV of each other. Near Γ they have no splitting that is linear in k, or one with a coefficient under 0.05 eV Å. The fit gives about 0.015, which is too small to be resolved here.", "Spins at the conduction edge: the band's two branches lie within 1 meV of each other. Near Γ they have no splitting that is linear in k, or one with a coefficient under 0.05 eV Å. The fit gives about 0.023, which is too small to be resolved here."]}, "run_times": {"this_property": ["r²SCAN+SOC single point with band energies (27 atoms, 24 k-points, with a search for the band edges over many further k-points): 87 s on 16 vCPUs (AMD EPYC)."]}}